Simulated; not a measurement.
{"formula": "AcBiPa2O8", "space_group": "Pmmm", "property": "spin–orbit splittings at the band edges", "method": {"name": "r²SCAN with spin–orbit coupling", "program": "dft", "known_error": "In our tests on 11 semiconductors with no atom heavier than tellurium, r²SCAN's split-off energies were typically 5% under the measured ones (in Carrier and Wei, arXiv:cond-mat/0403409), while its gaps are usually too narrow, and its spin splittings have had only one test against measurement (Sakano et al., arXiv:1205.3005)."}, "notes": ["The bands, and so the gap, were made self-consistent with spin–orbit coupling, with no atom moved.", "The crystal has an inversion, which with time reversal keeps every level twofold, so no band's spins are split.", "Coordinates of k are in the reciprocal axes of the conventional cell.", "The remaining notes are on the crystal's structure and ground state.", "Few compounds of Pa have been made, so a missing competing phase is likelier than usual.", "Where empty 5f levels set the gap, that in r²SCAN can be far narrower than a hybrid functional's, and we haven't tested it against measurement."], "values": {"r²SCAN_gap_without_the_coupling_eV": 2.16, "r²SCAN_gap_with_the_coupling_eV": 2.06, "valence_top_at": "zone-boundary point k = (0.5, 0.5, 0.5)", "conduction_bottom_at": "zone-boundary point k = (0.5, 0.5, 0)", "valence_spin_splitting_meV": 0, "valence_spin_splitting_coefficient_α_eV_Å": 0, "conduction_spin_splitting_meV": 0, "conduction_spin_splitting_coefficient_α_eV_Å": 0}, "structure": {"cell": {"a": 3.882, "b": 5.687, "c": 7.724}, "sites": [["Bi", "1a", 0, 0, 0], ["Ac", "1c", 0, 0, 0.5], ["Pa", "2t", 0.5, 0.5, 0.2468], ["O", "2o", 0.5, 0.2696, 0], ["O", "2p", 0.5, 0.2805, 0.5], ["O", "4u", 0, 0.2759, 0.2431]], "relaxed_in": "r²SCAN", "starting_structure": "a calculated one from the Alexandria database"}, "ground_state": {"method": "r²SCAN", "program": "dft", "energy_above_hull_meV_per_atom": 47, "magnetic_order": "none"}, "notes_on_the_results": {"notes": ["Without the coupling, neither edge is a threefold level that lies clear of the other bands, so no split-off energy is given."]}, "run_times": {"this_property": ["r²SCAN+SOC single point with band energies (12 atoms, 48 k-points, with a search for the band edges over many further k-points): 3.1 min on 16 vCPUs (Intel Xeon)."]}}